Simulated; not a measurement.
{"formula": "Ba2SrY2Cu2PtO10", "space_group": "C2/m", "property": "relaxed structure and formation energy", "method": {"name": "r²SCAN", "program": "dft", "known_error": "On oxides and halides in our tests, it missed measured formation enthalpies by 0.07 eV per atom and volumes by 1% on average. Its competing phases and elements may have used any of our builds. Put on one zero, their energies agreed within 0.13 meV per atom in nine of ten, but about one magnetic run in fifty ended in another state."}, "notes": ["A learned potential took the relaxation's first steps, and DFT finished it. No distortion of lower symmetry was looked for, except any that an order of spins or orbitals brings, so the crystal may be unstable against one.", "The values with spin–orbit coupling rest on a further run, with no atom moved and the spins started along c. All the others leave it out.", "The hull is built from a list of measured and predicted phases of these elements, in the same method. Most of those were relaxed by a learned potential and then loosely by DFT, which in a few left the potential's cell as it was.", "In our tests the cohesive energies of 22 transition metals missed by 0.4 eV per atom on average, and a compound carries its elements' errors in proportion.", "A label such as O1 counts that element's sites, in the structure's order.", "Our list of phases has no other structure of this formula, so none was compared.", "The relaxed crystal is itself among the listed phases, one from the Materials Project.", "r²SCAN binds monovalent Cu in oxides too weakly against divalent Cu and the metal, by about 0.1 eV for each Cu atom in our test against measurement. So it makes Cu₂O unstable against CuO and Cu, though the real one is stable.", "r²SCAN can choose the wrong magnetic order, or give one to a crystal that really has none."], "caution": "Some of these results are doubtful; see the notes after them.", "structure": {"cell": {"a": 12.426, "b": 5.737, "c": 7.34, "beta": 105.43}, "sites": [["Ba", "4i", 0.1502, 0, 0.5282], ["Sr", "2a", 0, 0, 0], ["Y", "4i", 0.3099, 0, 0.1253], ["Cu", "4i", 0.4148, 0, 0.8053], ["Pt", "2d", 0, 0.5, 0.5], ["O", "4i", 0.3332, 0, 0.4518], ["O", "8j", 0.0187, 0.2754, 0.7211], ["O", "8j", 0.1755, 0.2637, 0.1205]], "relaxed_in": "r²SCAN", "before_relaxation": {"source": "a calculated one from the Materials Project", "space_group": "C2/m", "cell": {"a": 12.548, "b": 5.785, "c": 7.47, "beta": 105.43}, "sites": [["Ba", "4i", 0.1498, 0, 0.5278], ["Sr", "2a", 0, 0, 0], ["Y", "4i", 0.3107, 0, 0.1254], ["Cu", "4i", 0.4146, 0, 0.8054], ["Pt", "2d", 0, 0.5, 0.5], ["O", "4i", 0.3324, 0, 0.4494], ["O", "8j", 0.0187, 0.2742, 0.7201], ["O", "8j", 0.1752, 0.263, 0.1178]]}}, "values": {"formation_energy_eV_per_atom": -2.429, "energy_above_hull_meV_per_atom": 0, "cohesive_energy_eV_per_atom": 5.54, "band_gap_eV": 1.5, "gap_is_direct": false, "least_direct_gap_eV": 1.64, "density_g_per_cm3": 6.73, "volume_Å3_per_atom": 14.01, "magnetic_order": "antiferromagnetic", "kind_of_order_is_decided_in_this_method": true, "net_moment_μB_per_formula_unit": 0.0, "formation_energy_with_spin_orbit_eV_per_atom": -2.434, "band_gap_with_spin_orbit_eV": 1.49, "dimensions_of_bonding": 3, "is_polar": false, "nearest_neighbours_Å": {"Cu–O": 1.93, "Pt–O": 2.01, "Y–O": 2.25, "Ba–O": 2.48, "Sr–O": 2.61}, "neighbours": {"Ba": "9 O (1 at 2.48 and 8 at 2.86 to 3.19 Å) [2 more O at 3.44 Å]", "Sr": "8 O (4 at 2.61 and 4 at 2.64 Å) [SrO₈ cube]", "Y": "7 O at 2.25 to 2.49 Å", "Cu": "5 O (2 at 1.93, 2 at 2.03 and 1 at 2.52 Å) [distorted CuO₅ square pyramid]", "Pt": "6 O (2 at 2.01 and 4 at 2.04 Å) [PtO₆ octahedron, angles 79 to 101°]", "O1": "1 Pt at 2.01 Å, 1 Y at 2.34 Å, 3 Ba (1 at 2.48 and 2 at 2.88 Å) and 1 Cu at 2.52 Å", "O2": "1 Cu at 2.03 Å, 1 Pt at 2.04 Å (Cu–O–Pt 84°), 1 Y at 2.49 Å, 1 Sr at 2.64 Å and 2 Ba at 2.86 and 2.90 Å", "O3": "1 Cu at 1.93 Å, 2 Y at 2.25 and 2.30 Å, 1 Sr at 2.61 Å and 1 Ba at 3.19 Å"}, "shortest_distances_of_other_pairs_Å": {"Cu–Pt": 2.72, "Y–Cu": 2.97, "Cu–Cu": 3.07, "Y–Pt": 3.11, "Sr–Cu": 3.25, "Ba–Cu": 3.37, "Ba–Pt": 3.4, "Y–Y": 3.52, "Ba–Ba": 3.65, "Sr–Y": 3.71, "Ba–Y": 3.78, "Ba–Sr": 3.83}, "lowest_mixture_of_other_formulas": [{"formula": "Ba3Y2Cu2PtO10", "space_group": "C2/m", "share_of_atoms": 0.667, "formation_energy_eV_per_atom": -2.413, "structure_is_from": "the Materials Project"}, {"formula": "Sr3CuPtO6", "space_group": "C2/c", "share_of_atoms": 0.204, "formation_energy_eV_per_atom": -2.094, "structure_is_from": "the Materials Project"}, {"formula": "Y2O3", "space_group": "Ia-3", "share_of_atoms": 0.093, "formation_energy_eV_per_atom": -3.871, "structure_is_from": "the Materials Project"}, {"formula": "CuO", "space_group": "C2/c", "share_of_atoms": 0.037, "formation_energy_eV_per_atom": -0.771, "structure_is_from": "the Materials Project"}], "energy_above_that_mixture_meV_per_atom": -7}, "notes_on_the_results": {"notes": ["Through its 9 O, Ba shares faces with 1 Ba, 2 Y, 1 Cu and 2 Pt, edges with 2 Ba, 2 Sr, 1 Y and 2 Cu, and corners with 2 Ba, 2 Sr, 3 Y, 2 Cu and 1 Pt. Through its 8 O, Sr shares edges with 4 Ba, 6 Y and 4 Cu, and corners with 4 Ba and 4 Pt. Through its 7 O, Y shares faces with 2 Ba and 1 Pt, edges with 1 Ba, 3 Sr, 2 Y and 2 Cu, and corners with 3 Ba and 3 Cu. Through its 5 O, Cu shares faces with 1 Ba and 1 Pt, edges with 2 Ba, 2 Sr and 2 Y, and corners with 2 Ba and 3 Y. Through its 6 O, Pt shares faces with 4 Ba, 2 Y and 2 Cu, and corners with 2 Ba and 4 Sr.", "The formation energy is relative to bcc Ba, fcc Sr (ferromagnetic in r²SCAN, unlike the real metal; the moments lower that metal by about 8 meV per Sr atom), hcp Y (ferromagnetic in r²SCAN, unlike the real metal; the moments lower that metal by about 40 meV per Y atom), fcc Cu, fcc Pt and O₂ molecules.", "The band gap is indirect, from Γ to a point near k = (0, 0.61, 0). The least direct gap lies at Γ. Here k is in the reciprocal axes of the conventional cell.", "Without a U, the gap in r²SCAN of a compound with moments on an open d shell can be several times too narrow."]}, "run_times": {"relaxation_and_ground_state": ["The learned potential PET-MAD, first guess at the structure, which DFT may not use (18 atoms): 16 s on 4 vCPUs (Intel Xeon).", "r²SCAN single point, 10 runs: from 12 s (18 atoms, 36 k-points, light settings) to 2.9 min (36 atoms, 24 k-points, spin-polarised, light settings) on 4 vCPUs, summing to 7.0 min.", "r²SCAN single point, 8 runs (36 atoms, spin-polarised, light settings): from 13 s (18 k-points) to 18 s (24 k-points) on 16 vCPUs (AMD EPYC), summing to 2.0 min.", "r²SCAN single point (18 atoms, 180 k-points, spin-polarised): 4 s on one H100 GPU.", "r²SCAN relaxation (18 atoms, 48 k-points, spin-polarised, 6 steps): 40 s on 4 vCPUs (Intel Xeon 6975P-C).", "r²SCAN single point with band energies, 2 runs (18 atoms, spin-polarised): 14 s (30 k-points, bands at 13 k-points) and 2.7 min (180 k-points, bands at 107 k-points) on 16 vCPUs.", "r²SCAN single point with band energies (18 atoms, 180 k-points, bands at 13 k-points, spin-polarised): 53 s on 4 vCPUs (AMD EPYC 9R05).", "r²SCAN+SOC single point with band energies (18 atoms, 30 k-points, bands at 13 k-points): 7.5 min on 4 vCPUs (Intel Xeon 6975P-C).", "Together these used 2.4 vCPU-hours and 4 s of an H100."]}}